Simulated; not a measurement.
{"material": "amorphous Si₄₉Y₃₀Al₂₁ oxynitride with 32% N", "nominal_atomic_percent": {"Al": 8.39, "N": 19.22, "O": 40.85, "Si": 19.57, "Y": 11.98}, "how_its_cells_were_made": "The learned potential PET-MAD-S 1.6 cooled 6 melts of about 100 atoms (starting temperature 3600 to 4500 K) at 80 to 98 K/ps, with its pressure corrected to DFT's, to 45% of their starting temperature, and then to 300 K in a few ps. VASP, in r²SCAN+rVV10 without spin, then relaxed each glass's atoms and volume at 0 K. Springs kept the hot anions from pairing. So fast a quench leaves more disorder than a real glass has, and the composition may really crystallise or unmix.", "cell": "Number 2 of 6. One cell's values scatter about the glass's.", "atoms_in_the_cell": {"Al": 8, "N": 20, "O": 42, "Si": 21, "Y": 12}, "structure": {"method": "A learned potential's quench, last relaxed in r²SCAN+rVV10 by our DFT code.", "cubic_cell_side_angstrom": 10.983, "positions_angstrom": {"Al": [[2.27, 6.82, 9.9], [7.15, 0.96, 4.1], [4.83, 7.93, 3.64], [4.42, 4.79, 10.69], [3.02, 6.09, 1.89], [3.81, 1.36, 7.3], [10.42, 6.05, 5.29], [8.42, 9.41, 5.1]], "N": [[7.37, 0.18, 8.58], [3.05, 7.54, 3.1], [10.89, 3.85, 2.75], [1.35, 10.78, 0.08], [3.08, 5.77, 6.53], [7.33, 5.37, 6.02], [7.79, 2.98, 7.36], [0.49, 3.76, 7.77], [1.92, 8.33, 5.63], [2.65, 4.5, 2.67], [9.81, 4.37, 5.74], [1.5, 3.72, 5.13], [9.12, 5.42, 8.21], [0.81, 6.12, 4.1], [5.56, 1.38, 6.9], [2.43, 10.76, 4.24], [6.3, 10.21, 0.25], [9.16, 7.29, 4.76], [6.26, 6.72, 3.84], [10.28, 1.6, 1.16]], "O": [[5.35, 4.41, 2.57], [7.9, 4.7, 2.52], [4.33, 6.16, 0.76], [6.7, 6.28, 1.11], [8.78, 6.66, 10.42], [9.99, 9.99, 5.69], [5.33, 1.35, 9.88], [5.31, 8.75, 2.13], [6.81, 2.62, 4.46], [5.04, 9.87, 8.92], [0.43, 8.58, 3.28], [4.19, 3.13, 0.34], [7.06, 2.4, 0.6], [6.69, 7.01, 9.05], [3.96, 2.06, 3.21], [4.13, 4.06, 4.8], [3.16, 5.24, 9.59], [1.8, 6.62, 0.75], [3.38, 10.53, 6.79], [2.82, 1.24, 8.73], [0.4, 10.14, 8.77], [4.53, 9.06, 5.03], [8.98, 8.12, 8.13], [7.32, 10.78, 5.37], [8.96, 9.52, 3.34], [1.25, 2.79, 0.3], [0.35, 6.49, 6.9], [9.99, 4.27, 0.23], [10.66, 1.85, 5.6], [8.79, 1.2, 3.41], [9.51, 10.21, 10.89], [6.36, 0.22, 2.72], [0.65, 5.93, 9.44], [9.43, 7.22, 2.03], [3.86, 10.82, 1.83], [5.96, 4.11, 10.01], [7.14, 8.3, 5.84], [2.17, 7.81, 8.25], [3.41, 3.11, 7.03], [3.33, 8.34, 10.5], [0.49, 8.43, 10.74], [1.61, 1.17, 2.36]], "Si": [[7.42, 6.81, 5.14], [2.9, 4.26, 5.93], [2.1, 7.01, 6.81], [6.11, 10.88, 9.68], [9.74, 8.08, 3.28], [0.15, 3.29, 6.14], [6.53, 5.59, 2.58], [10.84, 5.29, 8.18], [3.05, 0.74, 3.0], [10.97, 9.94, 10.35], [5.47, 10.31, 1.72], [1.62, 7.58, 4.04], [7.07, 1.53, 7.67], [3.04, 9.71, 5.38], [8.3, 6.89, 8.89], [1.21, 4.49, 3.58], [0.91, 1.2, 0.85], [4.03, 3.7, 3.19], [8.48, 4.48, 6.91], [10.77, 3.24, 1.19], [5.66, 2.63, 10.79]], "Y": [[10.71, 8.83, 7.27], [8.86, 3.36, 3.88], [2.14, 3.25, 9.22], [5.67, 7.84, 10.85], [7.86, 4.7, 0.12], [8.34, 0.47, 1.19], [5.85, 3.59, 6.09], [2.72, 10.05, 9.08], [10.61, 6.46, 0.5], [5.88, 9.9, 6.82], [10.81, 0.32, 4.13], [2.17, 8.93, 1.27]]}}, "density": {"method": "The volume that VASP's r²SCAN+rVV10 gave after the learned potential's quench.", "known_error": "It was 4% from the measured density (root mean square) in 45 oxide glasses and dense films.", "g_per_cm3": 3.54}, "thermal_conductivity": {"method": "Calculated by the harmonic theory of Allen and Feldman, in r²SCAN+rVV10 without spin, by our plane-wave PAW DFT code. That relaxed the cell's atoms again at its volume, to 0.003 eV/Å, and found its force constants by perturbation theory, at 500 eV and Γ. They were interpolated to 4×4×4 wavevectors, with the long-ranged forces of the Born charges. A mode's diffusivity sums its couplings to the others by the heat flux, and we gave that sum's delta function a Gaussian's standard deviation of 1.4 meV, which is four spacings of the lower half of the modes. The modes have Bose–Einstein statistics, and the structure is frozen at every temperature. Anharmonicity, the long free paths of sound waves, any electrons' heat and a film's interfaces are left out.", "known_error": "It usually reads low, and it failed its check on films. For about 55 bulk oxide glasses at room temperature, it gave a median 0.8 of the measured value, and 0.65 to 1.1 for eight in ten. About a quarter of those were measured as diffusivities, which we multiplied by our own heat capacities. For 19 oxide and nitride films the median was 0.8 too, but that range was 0.5 to 1.6, and it predicted the changes between one laboratory's films no better than assuming none. In–Zn and In–Ga–Zn oxides read 0.45 to 0.75, and no oxide of Hf or Zr could be checked. Other temperatures are nearly unchecked, and the cold values can be much lower still, as Si₃N₄'s was at 100 K.", "at_300_k_w_per_m_k": 0.848, "along_x_y_and_z_at_300_k_w_per_m_k": [0.814, 0.938, 0.792], "by_temperature_w_per_m_k": {"100 K": 0.4, "150 K": 0.57, "200 K": 0.693, "250 K": 0.782, "300 K": 0.848, "400 K": 0.934, "500 K": 0.986, "600 K": 1.02}}, "dielectric_response": {"method": "Perturbation theory in r²SCAN+rVV10 by our DFT code, on a shifted 2×2×2 mesh, with the ions' part from the harmonic modes at Γ. One soft mode can dominate that part in a cell.", "known_error": "These weren't themselves checked against measurements. In 356 oxide cells both constants were a median 2% above those of a method in VASP, whose static constant erred by about 25% against measured oxides. That one was 1.6 to 1.8 times too high for five of nine films with much La or Zr, and only 0.4 to 0.6 of the four highest measured constants, those of Nb₂O₅, SrTa₂O₆, LaLuO₃ and a bismuth borate.", "electronic_dielectric_constant": 3.35, "static_dielectric_constant": 10.5, "mean_born_charges_e": {"Al": 2.74, "N": -2.32, "O": -2.03, "Si": 3.13, "Y": 3.68}}, "run_times": ["r²SCAN+rVV10 relaxation, perturbation theory with a field and Allen–Feldman sums in our DFT code (103 atoms): 464 s on 16 vCPUs (AMD EPYC)."]}